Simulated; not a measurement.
{"material": "amorphous Sb₄₀Se₃₂Te₂₈", "nominal_atomic_percent": {"Sb": 40.0, "Se": 32.0, "Te": 28.0}, "how_its_cells_were_made": "A learned potential (a NEP) cooled 6 melts of about 100 atoms (starting temperature 1200 K) at 0.7 to 6.3 K/ps, under 0.3 GPa, and another, PET-MAD, annealed them. VASP, in r²SCAN+rVV10 without spin, then relaxed each glass's atoms and volume at 0 K. The melts were cooled under a load, which was chosen to bring six trial glasses near their measured densities. So fast a quench leaves more disorder than a real glass has, and the composition may really crystallise or unmix.", "cell": "Number 3 of 6. One cell's values scatter about the glass's.", "atoms_in_the_cell": {"Sb": 40, "Se": 32, "Te": 28}, "structure": {"method": "A learned potential's quench, last relaxed in r²SCAN+rVV10 by our DFT code.", "cubic_cell_side_angstrom": 14.916, "positions_angstrom": {"Sb": [[8.68, 10.26, 8.84], [14.81, 10.46, 2.73], [13.41, 2.08, 4.9], [11.89, 9.04, 5.82], [4.28, 1.52, 9.85], [2.79, 0.72, 13.31], [5.32, 8.87, 5.8], [2.36, 11.16, 5.74], [11.28, 12.06, 0.8], [0.55, 7.85, 14.47], [9.14, 3.18, 5.26], [14.11, 6.62, 3.83], [2.2, 4.43, 13.5], [0.22, 14.06, 1.3], [12.48, 1.5, 10.67], [7.59, 9.31, 13.94], [11.19, 1.44, 1.38], [8.57, 1.13, 3.27], [13.02, 4.91, 0.55], [8.73, 14.14, 7.53], [12.99, 13.62, 7.96], [4.77, 10.79, 11.97], [8.34, 6.49, 6.35], [4.35, 9.59, 2.34], [1.2, 13.23, 10.65], [10.58, 4.84, 8.43], [4.74, 2.13, 0.86], [1.65, 4.27, 4.91], [8.07, 13.33, 11.57], [4.51, 6.19, 1.22], [4.51, 5.84, 10.49], [10.25, 8.08, 1.6], [8.31, 1.92, 10.06], [9.43, 12.34, 4.36], [0.44, 9.76, 9.55], [1.39, 0.35, 6.08], [11.26, 7.84, 11.32], [9.12, 0.17, 14.23], [0.88, 5.79, 9.7], [6.11, 0.79, 4.82]], "Se": [[7.09, 2.12, 6.82], [7.63, 8.13, 1.35], [0.57, 12.97, 3.63], [10.27, 11.97, 7.51], [14.78, 8.66, 5.16], [5.8, 6.59, 6.88], [14.5, 7.61, 8.39], [10.56, 8.25, 8.86], [4.94, 8.95, 13.79], [0.51, 2.58, 3.31], [3.65, 14.06, 10.91], [8.03, 5.2, 4.12], [8.21, 4.47, 9.53], [10.71, 9.72, 14.5], [3.64, 9.75, 7.57], [13.59, 8.02, 1.47], [14.22, 5.72, 13.3], [11.29, 13.71, 13.65], [12.63, 14.61, 2.53], [2.12, 9.91, 1.13], [11.62, 6.78, 4.54], [1.86, 5.96, 0.94], [4.31, 11.57, 4.03], [3.59, 7.83, 4.11], [12.13, 13.82, 10.43], [1.7, 2.43, 0.16], [6.15, 1.98, 11.61], [10.36, 14.6, 5.25], [12.83, 2.47, 14.51], [3.08, 5.88, 8.3], [14.13, 11.29, 7.68], [2.46, 2.92, 11.03]], "Te": [[6.61, 12.78, 9.26], [8.11, 7.0, 12.27], [3.18, 13.42, 7.17], [11.57, 3.57, 3.33], [4.38, 3.95, 2.99], [10.35, 5.71, 0.0], [2.37, 7.42, 11.59], [12.23, 5.18, 10.69], [11.19, 2.04, 8.18], [8.88, 9.06, 5.43], [0.17, 0.65, 8.69], [13.59, 9.65, 11.71], [8.49, 13.13, 1.77], [5.12, 4.75, 13.82], [14.16, 4.29, 6.54], [11.95, 10.91, 3.68], [2.09, 11.3, 12.73], [6.19, 12.74, 13.54], [3.18, 2.45, 6.45], [6.53, 7.93, 10.21], [10.07, 2.28, 12.32], [3.06, 13.34, 0.27], [14.15, 11.64, 0.09], [4.06, 14.83, 2.52], [7.6, 2.6, 0.99], [6.76, 13.09, 5.74], [9.61, 10.97, 11.4], [0.14, 14.87, 12.71]]}}, "density": {"method": "The volume that VASP's r²SCAN+rVV10 gave after the learned potential's quench.", "known_error": "It was about 4% under the measured density in 32 chalcogenide glasses and films.", "g_per_cm3": 5.49}, "thermal_conductivity": {"method": "Calculated by the harmonic theory of Allen and Feldman, in r²SCAN+rVV10 without spin, by our plane-wave PAW DFT code. That relaxed the cell's atoms again at its volume, to 0.003 eV/Å, and found its force constants by perturbation theory, at 300 eV and Γ. They were interpolated to 4×4×4 wavevectors, with the long-ranged forces of the Born charges. A mode's diffusivity sums its couplings to the others by the heat flux, and we gave that sum's delta function a Gaussian's standard deviation of 0.29 meV, which is four spacings of the lower half of the modes. The modes have Bose–Einstein statistics, and the structure is frozen at every temperature. Anharmonicity, the long free paths of sound waves, any electrons' heat and a film's interfaces are left out.", "known_error": "It usually reads low, and it failed its check on changes. For about 35 chalcogenide glasses and films at room temperature, it gave a median of about 0.75 of the measured value, and 0.6 to 1.15 for eight in ten. Most bulk selenides read about 0.7, as did Ge₂Sb₂Te₅, the best-measured film, while one laboratory's films and two Te-rich glasses mostly read high. It followed the changes among bulk Ge–Ga–Se glasses, but among like tellurides it did worse than assuming none. Other temperatures are unchecked, and many such glasses soften or crystallise below 600 K.", "cautions": ["Some of these results are doubtful; see the notes after them."], "at_300_k_w_per_m_k": 0.162, "along_x_y_and_z_at_300_k_w_per_m_k": [0.187, 0.158, 0.141], "by_temperature_w_per_m_k": {"100 K": 0.15, "150 K": 0.157, "200 K": 0.16, "250 K": 0.161, "300 K": 0.162, "400 K": 0.163, "500 K": 0.163, "600 K": 0.163}, "notes_on_the_results": {"cautions": ["In this cell, some interpolated modes away from Γ are imaginary, and are left out.", "In this cell, halving or doubling the Gaussian changes the value at 300 K by 12%.", "In this cell, halving or doubling the Gaussian changes the value at 100 K by 13%."]}}, "dielectric_response": {"method": "Perturbation theory in r²SCAN+rVV10 by our DFT code, on one shifted k-point, with the ions' part from the harmonic modes at Γ. One soft mode can dominate that part in a cell.", "known_error": "These weren't checked against measurements, and defect levels in a quenched cell's gap can inflate them. In 99 chalcogenide cells the electronic constant was a median 6% above that of a method in VASP, and the static one 9%. In this cell, the program warned that the k-points may be too few for this response.", "electronic_dielectric_constant": 15.1, "static_dielectric_constant": 35.0, "mean_born_charges_e": {"Sb": 3.21, "Se": -2.42, "Te": -1.82}}, "notes_on_the_results": {"remarks": ["3 of the 6 melts showed Bragg peaks at first, and ended amorphous only when cooled again, faster."]}, "run_times": ["r²SCAN+rVV10 relaxation, perturbation theory with a field and Allen–Feldman sums in our DFT code (100 atoms): 2,739 s on 16 vCPUs (AMD EPYC)."]}